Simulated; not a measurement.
{"formula": "LaNiB3O7", "space_group": "Cmme", "property": "effective masses", "method": {"name": "r²SCAN+U without spin–orbit coupling or phonons, as the bare bands' conductivity masses, averaged over each edge's carriers at 300 K", "program": "The DFT code and BoltzTraP2 26.3.1"}, "notes": ["A carrier's mass is the harmonic mean over directions.", "The distance to the next band is the least at one k-point, among the states within 0.1 eV of the edge.", "The moments are held in their order, which a real crystal may have lost at 300 K. Another order, even of nearly the same energy, can halve or double a heavy mass.", "Values are capped at 50 mₑ. A heavier mass is only rough, and the interpolation's noise can make it far too light.", "These masses can depend strongly on the U, and with the same U two codes differed by a quarter in one of our tests. Real carriers in such a crystal may hop as small polarons, which are left out.", "Coordinates of k are in the reciprocal axes of the conventional cell.", "The remaining notes are on the crystal's structure and ground state.", "In our tests on oxides of divalent Mn or Ni, the gap in r²SCAN with a U was mostly too narrow, by up to 1.8 eV.", "r²SCAN+U can choose the wrong magnetic order, or give one to a crystal that really has none."], "caution": "Some of these results are doubtful; see the notes after them.", "values": {"electron_mass_mₑ": 7.3, "electron_masses_by_direction_mₑ": {"along c": 4.0, "along a": 9.8, "along b": 18}, "electron_density_of_states_mass_mₑ": 9.2, "effective_density_of_conduction_states_at_300_K_per_cm3": 7e+20, "conduction_bottom_at": "near k = (0.44, 0, 0)", "distance_to_the_next_conduction_band_of_its_spin_eV": 0.0, "hole_mass_mₑ": 13, "hole_masses_by_direction_mₑ": {"along a": 8.3, "along c": 11, "along b": "over 50"}, "hole_density_of_states_mass_mₑ": 12, "effective_density_of_valence_states_at_300_K_per_cm3": 1e+21, "valence_top_at": "zone-boundary point k = (0.5, 0.5, 0)", "distance_to_the_next_valence_band_of_its_spin_eV": 0.33}, "structure": {"cell": {"a": 8.032, "b": 11.842, "c": 4.605}, "sites": [["La", "4e", 0.25, 0.25, 0], ["Ni", "4c", 0, 0, 0], ["B", "4b", 0.25, 0, 0.5], ["B", "8m", 0, 0.135, 0.4598], ["O", "4g", 0, 0.25, 0.3258], ["O", "8m", 0, 0.1398, 0.7636], ["O", "16o", 0.1475, 0.0758, 0.3177]], "relaxed_in": "r²SCAN+U (U = 2.4 eV on Ni)", "starting_structure": "a calculated one from the Open Quantum Materials Database"}, "ground_state": {"method": "r²SCAN+U", "program": "dft", "energy_above_hull_meV_per_atom": 0, "magnetic_order": "antiferromagnetic"}, "notes_on_the_results": {"notes": ["Holes, whose edge lies at the zone-boundary point k = (0.5, 0.5, 0): 8.28 mₑ along a, 11.1 along c and 88 along b, with a harmonic mean of 13.5. Their density-of-states mass, with all bands and valleys, is 11.8 mₑ. At the edge's own wavevector, the next band of its spin lies 0.69 eV lower. Among the states within 0.1 eV of the edge, that vertical distance falls to about 0.33 eV.", "HSE06 puts the conduction bottom at Γ, so the electrons' masses may differ from these."], "on_the_method": {"known_error": "We have no test on magnets or on bands as narrow as its electrons' and holes', whose masses depend strongly on the functional and the U, and whose real carriers often hop as small polarons."}}, "run_times": {"this_property": ["r²SCAN+U single point with band energies, 6 runs (24 atoms, 192 k-points, spin-polarised): from 24 s (bands at 1 k-point) to 74 s (bands at 320 k-points) on 16 vCPUs, summing to 4.4 min.", "BoltzTraP2, band interpolation and Boltzmann transport (24 atoms, 18 bands, 590 irreducible k-points): 13 s on 4 vCPUs (AMD EPYC).", "Together these used 72 vCPU-minutes."]}}